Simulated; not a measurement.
{"formula": "Mo5Mn5Si6", "space_group": "Amm2", "property": "relaxed structure and formation energy", "method": {"name": "r²SCAN", "program": "dft", "known_error": "On magnetic metals in our tests, it missed measured formation enthalpies by 0.08 eV per atom and volumes by 2% on average. Its competing phases and elements may have used any of our builds. Put on one zero, their energies agreed within 0.13 meV per atom in nine of ten, but about one magnetic run in fifty ended in another state."}, "notes": ["A learned potential took the relaxation's first steps, and DFT finished it. No distortion of lower symmetry was looked for, except any that an order of spins or orbitals brings, so the crystal may be unstable against one.", "The hull is built from a list of measured and predicted phases of these elements, in the same method. Most of those were relaxed by a learned potential and then loosely by DFT, which in a few left the potential's cell as it was.", "In our tests the cohesive energies of 22 transition metals missed by 0.4 eV per atom on average, and a compound carries its elements' errors in proportion.", "The states at the Fermi level are averaged over about 0.1 eV.", "A label such as Mo1 counts that element's sites, in the structure's order.", "The formation energy is relative to bcc Mo, antiferromagnetic δ-Mn (lower in r²SCAN than its usual form) and diamond Si.", "Our list of phases has no other structure of this formula, so none was compared.", "r²SCAN can give a metal moments that are too large, or that the real one lacks, and can choose the wrong order."], "structure": {"cell": {"a": 4.862, "b": 12.297, "c": 7.055}, "sites": [["Mo", "2a", 0, 0, 0], ["Mo", "4d", 0, 0.1219, 0.3712], ["Mo", "4e", 0.5, 0.1202, 0.1256], ["Mn", "2b", 0.5, 0, 0.4747], ["Mn", "8f", 0.2501, 0.1671, 0.7485], ["Si", "2a", 0, 0, 0.6483], ["Si", "2b", 0.5, 0, 0.8372], ["Si", "4d", 0, 0.2018, 0.046], ["Si", "4e", 0.5, 0.2001, 0.4513]], "relaxed_in": "r²SCAN", "before_relaxation": {"source": "a guess, made by putting other elements into another crystal's structure, and relaxing or resizing it with learned potentials", "space_group": "Amm2", "cell": {"a": 4.852, "b": 12.256, "c": 7.063}, "sites": [["Mo", "2a", 0, 0, 0], ["Mo", "4d", 0, 0.1195, 0.3694], ["Mo", "4e", 0.5, 0.1209, 0.127], ["Mn", "2b", 0.5, 0, 0.4767], ["Mn", "8f", 0.2512, 0.1663, 0.7477], ["Si", "2a", 0, 0, 0.6496], ["Si", "2b", 0.5, 0, 0.8377], ["Si", "4d", 0, 0.2029, 0.0451], ["Si", "4e", 0.5, 0.2011, 0.4507]]}}, "values": {"formation_energy_eV_per_atom": -0.395, "energy_above_hull_meV_per_atom": 3, "cohesive_energy_eV_per_atom": 4.91, "band_gap_eV": 0.0, "states_at_fermi_level_per_eV_per_atom": 0.52, "unenhanced_sommerfeld_coefficient_mJ_per_K2_per_mol_of_atoms": 1.23, "density_g_per_cm3": 7.27, "volume_Å3_per_atom": 13.18, "magnetic_order": "ferromagnetic", "kind_of_order_is_decided_in_this_method": true, "net_moment_μB_per_formula_unit": 13.19, "dimensions_of_bonding": 3, "is_polar": true, "nearest_neighbours_Å": {"Mn–Mn": 2.43, "Mn–Si": 2.46, "Mo–Si": 2.46}, "neighbours": {"Mo1": "5 Si (1 at 2.48, 2 at 2.50 and 2 at 2.69 Å), 4 Mn at 2.97 Å and 6 Mo (4 at 2.98 and 2 at 3.02 Å)", "Mo2": "5 Si at 2.46 to 2.67 Å, 6 Mn (2 at 2.95, 2 at 2.98 and 2 at 2.99 Å) and 4 Mo (2 at 2.99, 1 at 3.00 and 1 at 3.02 Å)", "Mo3": "5 Si at 2.50 to 2.69 Å, 5 Mn (1 at 2.87, 2 at 2.98 and 2 at 3.01 Å) and 5 Mo (1 at 2.96, 2 at 2.98 and 2 at 2.99 Å)", "Mn1": "5 Si (2 at 2.47, 1 at 2.56 and 2 at 2.72 Å), 6 Mo (2 at 2.87 and 4 at 2.95 Å) and 4 Mn at 3.07 Å", "Mn2": "3 Mn (2 at 2.43 and 1 at 3.07 Å), 6 Si (2 at 2.46, 2 at 2.47 and 2 at 2.49 Å) and 5 Mo at 2.97 to 3.01 Å", "Si1": "3 Mo (2 at 2.46 and 1 at 2.48 Å), 6 Mn (4 at 2.49 and 2 at 2.72 Å) and 2 Si at 2.77 Å", "Si2 and Si4": "5 Mn at 2.46 to 2.56 Å, 4 Mo at 2.50 to 2.69 Å and 2 Si at 2.77 to 2.79 Å", "Si3": "4 Mn (2 at 2.46 and 2 at 2.47 Å), 5 Mo (1 at 2.49, 2 at 2.50 and 2 at 2.69 Å) and 2 Si at 2.79 Å"}, "lowest_mixture_of_other_formulas": [{"formula": "Mo4MnSi3", "space_group": "I4/mcm", "share_of_atoms": 0.625, "formation_energy_eV_per_atom": -0.41, "structure_is_by_analogy": true}, {"formula": "Mn5Si3", "space_group": "P6_3/mcm", "share_of_atoms": 0.375, "formation_energy_eV_per_atom": -0.378, "structure_is_from": "the Materials Project"}], "energy_above_that_mixture_meV_per_atom": 3}, "notes_on_the_results": {"notes": ["The relaxed crystal is itself among the listed phases, one built by analogy with a form of V₅Mo₅Si₆."]}, "run_times": {"relaxation_and_ground_state": ["The learned potential PET-OMat, first guess at the structure, which DFT may not use (16 atoms): 11 s on 4 vCPUs (Intel Xeon).", "r²SCAN single point (16 atoms, 48 k-points, spin-polarised): 22 s on 4 vCPUs (AMD EPYC).", "r²SCAN single point, 21 runs (spin-polarised): from 13 s (16 atoms, 252 k-points, light settings) to 73 s (32 atoms, 126 k-points, light settings) on 16 vCPUs (AMD EPYC), summing to 10 min.", "r²SCAN relaxation, 3 runs (spin-polarised): from 32 s (16 atoms, 168 k-points, 6 steps) to 78 s (32 atoms, 108 k-points, 7 steps) on 16 vCPUs (AMD EPYC), summing to 2.4 min.", "r²SCAN single point with band energies (16 atoms, 420 k-points, bands at 168 k-points, spin-polarised): 57 s on 16 vCPUs (AMD EPYC).", "Together these used 3.6 vCPU-hours."]}}